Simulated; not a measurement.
{"formula": "TaNiCu2", "space_group": "Pmmn", "property": "orbital make-up of the electronic states", "method": {"name": "r²SCAN, with Löwdin's projections of the states", "program": "our DFT code", "known_error": "In our tests on 61 crystals, our DFT code and VASP agreed within 0.05 eV on a centre and 1 point on a share nine times in ten, but another choice of orbitals often changes a share by 10 to 60% of itself, and typically moves a centre by 0.1 eV, or by 0.3 for an early metal's d and 0.7 for a metal's p."}, "notes": ["Our DFT code projects the states on free atoms' orbitals, made orthogonal by Löwdin's method, and our own script averages over energy, so counts and shares are approximate.", "A shell's centre is the mean energy of the middle 80% of its filled states, over all its element's atoms, and its marks are the means around their 10% and 90% points. Its count includes its share of the bonds, so a formally empty shell has one too.", "Energies are from the Fermi level, and states are counted down to −12 eV, or −17 for Ta 5d. A shell may have gaps between its marks, so its centre is a mean and needn't be a level. Weight in a distant band can pull a mark far out, and the centre too.", "Densities of states are of both spins, and are converged to about 5%, except beside narrow peaks and in dips. Those at the Fermi level are averaged over about 0.1 eV, so beside a steep edge they take in its tail.", "The rest of the states lies in shells that aren't named, such as most elements' outer s, or in no orbital, as between the atoms. Most metals' empty p shells aren't projected on, so their neighbours' counts and shares take in part of that weight.", "These states are calculated without spin–orbit coupling, which would split Ta 5d."], "values": {"filled_shells": {"Ta 5d": {"electrons_per_atom": 4.2, "centre_eV": -3.07, "lower_mark_eV": -5.5, "upper_mark_eV": -0.4}, "Ni 3d": {"electrons_per_atom": 8.8, "centre_eV": -2.37, "lower_mark_eV": -4.2, "upper_mark_eV": -1.2}, "Cu 3d": {"electrons_per_atom": 9.6, "centre_eV": -3.64, "lower_mark_eV": -4.9, "upper_mark_eV": -2.2}}, "states_at_the_fermi_level_per_eV_per_atom": 0.51, "mean_states_per_eV_per_atom_in_ranges_from_the_fermi_level": {"−1.5 to 0 eV": 0.57, "−0.3 to 0 eV": 0.58, "0 to 0.3 eV": 0.44, "0 to 1.5 eV": 0.57}, "shares_at_the_fermi_level_percent": {"Ta 5d": 48, "Ni 3d": 18, "Cu 3d": 11, "the rest": 22}, "states_at_the_fermi_level_per_eV_per_atom_of_its_element": {"Ta 5d": 0.99, "Ni 3d": 0.37, "Cu 3d": 0.12}}, "structure": {"origin_choice": 2, "cell": {"a": 4.284, "b": 5.219, "c": 4.546}, "sites": [["Ta", "2a", 0.25, 0.25, 0.1346], ["Ni", "2b", 0.25, 0.75, 0.1608], ["Cu", "4e", 0.25, 0.5031, 0.6442]], "relaxed_in": "r²SCAN", "starting_structure": "a calculated one from the Open Quantum Materials Database"}, "ground_state": {"method": "r²SCAN", "program": "our DFT code", "energy_above_hull_meV_per_atom": 83, "magnetic_order": "none"}, "notes_on_the_results": {"notes": ["Within 1.5 eV of the Fermi level the density of states, per eV and atom and averaged over about 0.1 eV, is highest (1.05) at +1.25 eV. Within 1.5 eV of the Fermi level it is lowest (0.25) at +0.50 eV."]}, "run_times": {"this_property": ["Our DFT code, r²SCAN single point with density of states (8 atoms, 448 k-points, 2,925-point k-mesh for the density of states): 20 s on 16 vCPUs (AMD EPYC)."]}}